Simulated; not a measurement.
{"formula": "CePd2Si2", "space_group": "I4/mmm", "property": "dilute substitutional solute", "of": {"solute": "Sc"}, "method": {"name": "r²SCAN supercell, relaxed in a fixed cell and corrected for its strain", "program": "dft", "known_error": "In pure non-magnetic metals, plain r²SCAN missed 22 measured heats of solution by 0.13 eV on average and up to 0.5, 32 changes of volume by 0.6 Å³ and up to 3.8, with transition metals' the worst, and 18 bindings with a vacancy by 0.07 eV and up to 0.2, and all three heats at saturation were 0.3 to 0.7 eV too high; no compound was checked; no magnet was checked in this functional."}, "notes": ["One atom of Sc took the place of one of Ce or Pd or Si in an antiferromagnetic supercell of 60 atoms that repeats every 9.9 Å, and the atoms were relaxed in the fixed cell. Each of three unlike sites was calculated.", "The remaining notes are on the crystal's structure and ground state.", "r²SCAN leaves the 4f electron of trivalent Ce at the Fermi level, which can make an insulator a metal. A partly filled 4f shell has several states in r²SCAN, and a calculation can end in one that is up to 0.1 eV per atom above the lowest.", "r²SCAN can give a metal moments that are too large, or that the real one lacks, and can choose the wrong order."], "caution": "The crystal's structure or ground state is in some doubt; see the notes after the results.", "values": {"replaces": "Ce", "heat_of_solution_from_its_element_eV": -1.93, "chemical_potential_of_the_replaced_atom_for_that_heat_from_its_element_eV": -2.6, "heat_of_solution_at_saturation_eV": 0.19, "change_of_volume_Å3_per_solute_atom": -8.0}, "structure": {"cell": {"a": 4.232, "c": 9.909}, "sites": [["Ce", "2a", 0, 0, 0], ["Pd", "4d", 0, 0.5, 0.25], ["Si", "4e", 0, 0, 0.3809]], "relaxed_in": "r²SCAN", "starting_structure": "a calculated one from the Materials Project"}, "ground_state": {"method": "r²SCAN", "program": "dft", "energy_above_hull_meV_per_atom": 0, "magnetic_order": "antiferromagnetic"}, "notes_on_the_results": {"notes": ["Its heat of solution on Ce is −1.93 eV, counted from hcp Sc (space group P6_3/mmc, ferromagnetic in r²SCAN, unlike the real metal; the moments lower that metal by about 40 meV per Sc atom), so dissolving it gives off heat. That is for the growth of the host that favours the solute most, with a chemical potential, counted from the element at 0 K, of −2.60 eV for Ce, in equilibrium with solid Ce₂Pd₃Si₅ from the Materials Project and solid Pd₂Si from the Materials Project. The heat would be −0.66 eV on Pd and 0.30 eV on Si, in the growth that favours each. So those differences needn't be site preferences. The Sc prefers the site of Ce to that of Pd by 1.46 eV where the host is grown poorest in Ce, the site of Ce to that of Pd by 0.51 eV where it is poorest in Pd, and the site of Ce to that of Pd by 0.10 eV where it is poorest in Si. At saturation the heat on Ce is 0.19 eV, with chemical potentials, counted from the elements at 0 K, of −2.07 eV for Sc and −2.55 eV for Ce, in equilibrium with solid ScPd₂Si₂ (structure by analogy). That heat depends on how stable solid ScPd₂Si₂ really is, for which only a predicted structure was used. The higher the heat at saturation, the less dissolves.", "With the Sc on Ce, relaxing moves the nearest atoms: 10 Si by 0.02 Å inwards on average; 8 Pd by 0.04 Å inwards. The Sc stays on the site, and as nearest neighbours has 10 Si at 3.18 to 3.78 Å and 8 Pd at 3.21 Å. By the cell's stress and the host's bulk modulus, each atom of Sc would shrink the crystal by 8.0 Å³, or 45% of a mean atom's volume. For the fixed cell's strain, 0.02 eV has been taken off its energy there. The Sc itself has next to no moment. The cell has a net moment of 0.85 μB.", "On Pd the Sc would change the volume by +9.0 Å³, and has 4 Si at 2.64 Å and 4 Pd at 2.93 to 2.96 Å. On Si it would change the volume by +13.6 Å³, and has 4 Pd at 2.58 Å and 1 Si at 2.69 Å.", "No site between the atoms was calculated. Each cell was relaxed again after the Sc had been pushed 0.3 Å off its place, so that no symmetry could hold it. That gained no more than 0.02 eV. A lower form may still have been missed. Zero-point motion and the entropy of vibrations are left out.", "The remaining notes are on the crystal's structure and ground state.", "Learned potentials relaxed some other structures of this formula and put them higher, and DFT didn't calculate them, so one may still be lower."]}, "run_times": {"this_property": ["Choice of a supercell: 2 s on 16 vCPUs (AMD EPYC).", "r²SCAN single point, 12 runs (spin-polarised): from 19 s (10 atoms, 864 k-points) to 15 min (60 atoms, 144 k-points) on 16 vCPUs, summing to 39 min.", "r²SCAN relaxation in a fixed cell, 9 runs (60 atoms, 3×3×3 k-mesh, spin-polarised): from 58 s (4 steps) to 5.3 min (6 steps) on 16 vCPUs (Intel Xeon), summing to 29 min.", "Together these used 18 vCPU-hours.", "Its runs, timed or not, include those on the perfect crystal, but not any shared ones behind its elements' energies and its competing phases."]}}